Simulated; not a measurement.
{"formula": "Sc5Co4Ir", "space_group": "P4/mmm", "property": "Bader charges", "method": {"name": "r²SCAN, with Bader's analysis of the density", "program": "our DFT code", "known_error": "In our tests on over 100 crystals, our DFT code's and VASP's mean charges of an element differed by 0.01 e in the median, and by about 0.3 e at most, in perchlorates, where our DFT code's match a calculation with all the electrons."}, "notes": ["Sites are numbered by element in the order of the structure's list, and are given only where an element's atoms differ by 0.05 e or more.", "A Bader charge is not an oxidation state: in a salt it's usually smaller, and in an alloy it also counts how the atoms share the space.", "Our own script averages the atoms' charges, and gives any maximum of the density on a bond between two like atoms of a non-metal or metalloid to those atoms.", "Electrons between the atoms, as in an electride, count as an atom's unless the density has a maximum there.", "The values leave out spin–orbit coupling.", "The remaining notes are on the crystal's structure and ground state.", "r²SCAN puts the magnetic metals Cr, Fe and Co too low in energy beside many of their compounds, so one that has been made can seem unstable, most of all where that element is among its competing phases.", "r²SCAN can give a metal moments that are too large, or that the real one lacks, and can choose the wrong order."], "caution": "The crystal's structure or ground state is in some doubt; see the notes after the results.", "values": {"mean_charges_e": {"Sc": 1.47, "Co": -1.39, "Ir": -1.8}, "charges_of_unlike_sites_e": {"Sc1": 1.43, "Sc2": 1.43, "Sc3": 1.53, "Co1": -1.41, "Co2": -1.36}, "mean_basin_volumes_Å3": {"Sc": 10.5, "Co": 20.1, "Ir": 24.4}}, "structure": {"cell": {"a": 3.171, "c": 15.606}, "sites": [["Sc", "1a", 0, 0, 0], ["Sc", "2g", 0, 0, 0.1978], ["Sc", "2g", 0, 0, 0.3957], ["Co", "2h", 0.5, 0.5, 0.0987], ["Co", "2h", 0.5, 0.5, 0.2963], ["Ir", "1d", 0.5, 0.5, 0.5]], "relaxed_in": "r²SCAN", "starting_structure": "a calculated one from the Alexandria database"}, "ground_state": {"method": "r²SCAN", "program": "our DFT code", "energy_above_hull_meV_per_atom": 15, "magnetic_order": "antiferromagnetic"}, "notes_on_the_results": {"notes": ["The remaining notes are on the crystal's structure and ground state.", "Against the structure on which the magnetic orders were first compared, the lowest one's relaxation strains the crystal by up to 1.6%."]}, "run_times": {"this_property": ["Our DFT code, r²SCAN single point with Bader charges (20 atoms, 288 k-points, spin-polarised): 70 s on 16 vCPUs (AMD EPYC)."]}}